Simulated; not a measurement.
{"formula": "Sr2Ca3Au4", "space_group": "P2_1/c", "property": "Mössbauer parameters", "of": {"nucleus": "197Au"}, "method": {"name": "r²SCAN", "program": "dft", "known_error": "Those of linear gold(I) were 11 to 38% too small, and those of square-planar gold(III) up to 1.9 mm/s off, most of all where the measured one is near zero."}, "notes": ["Spin–orbit coupling is left out, which can move the gradients at and beside Au. In our tests it moved some heavy elements' by next to nothing, and Bi's in Bi₂Se₃ by over half.", "Where the asymmetry is near 1, the signs and Vzz's axis say little.", "The line was fitted to shifts from −1.47 to +2.45 mm/s, so one outside that range may be further off."], "values": {"sites": {"Au1": {"isomer_shift_mm_per_s": null, "quadrupole_splitting_mm_per_s": -1.31, "Vzz_1e21_V_per_m2": -11.0, "asymmetry": 0.89, "Vzz_axis": "towards a neighbouring Au"}, "Au2": {"isomer_shift_mm_per_s": null, "quadrupole_splitting_mm_per_s": -1.25, "Vzz_1e21_V_per_m2": -11.1, "asymmetry": 0.63, "Vzz_axis": "towards a neighbouring Au"}}}, "structure": {"cell": {"a": 8.179, "b": 8.147, "c": 7.989, "beta": 109.4}, "sites": [["Sr", "4e", 0.3067, 0.1757, 0.4314], ["Ca", "2a", 0, 0, 0], ["Ca", "4e", 0.2526, 0.6698, 0.2525], ["Au", "4e", 0.0031, 0.127, 0.6274], ["Au", "4e", 0.4169, 0.5376, 0.6355]], "relaxed_in": "r²SCAN", "starting_structure": "a calculated one from the Alexandria database"}, "ground_state": {"method": "r²SCAN", "program": "dft", "energy_above_hull_meV_per_atom": 0, "magnetic_order": "none"}, "notes_on_the_results": {"notes": ["The parameters are for atoms at rest. Velocities are for the γ ray of 77.3 keV. The splitting has the sign of eQVzz, for the ground level's tabulated quadrupole moment Q of +547 mb (Stone, IAEA, INDC(NDS)-0833, 2021). A site's number counts its element's sites in the structure's order.", "At Au1 the isomer shift comes out as +6.99 mm/s.", "At Au2 the isomer shift comes out as +6.84 mm/s.", "By Löwdin's projections in the DFT code, Au1's d orbitals hold 9.70 electrons, and dxy + dx²−y² − (dxz + dyz)/2 − dz² is 0.00, with z along the axis of Vzz; Au2's d orbitals hold 9.71 electrons, and dxy + dx²−y² − (dxz + dyz)/2 − dz² is 0.00, with z along the axis of Vzz. These counts move charge from anions to cations, so they compare only between sites with like neighbours, and to about 0.03 electron. A positive imbalance makes Vzz more positive, but uneven p orbitals, which aren't counted, often outweigh it.", "The isomer shift is against a source in Pt, from the density at the nucleus by a straight line that is fitted to the measured shifts of 12 sites. It misses those by nearly a fifth of their range, so the shift isn't given as a value."]}, "run_times": {"this_property": ["r²SCAN single point with electric field gradients (18 atoms, 392 k-points): 1.9 min on 16 vCPUs (Intel Xeon).", "r²SCAN single point with electric field gradients on a coarser k-mesh as a check (18 atoms, 180 k-points): 3.5 min on 4 vCPUs (Intel Xeon).", "r²SCAN single point (18 atoms, 180 k-points): 40 s on 16 vCPUs (AMD EPYC).", "Together these used 55 vCPU-minutes."]}}